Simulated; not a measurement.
{"formula": "Ag(AsF6)F", "space_group": "Imma", "property": "electronic permittivity and Born charges", "method": {"name": "HSE06 perturbation theory, with the ions held, on the structure from r²SCAN, in its magnetic order", "program": "dft", "known_error": "In our tests of HSE06 on 15 magnetic insulators, beside four in which it gave no value or didn't finish, the electronic permittivity was typically 6% from the measured one, and no crystal's mean error was much over 10%, except in two compounds of Eu, whose values were 20 and 51% too high, but no tested crystal had a moment on a 4d or 5d metal."}, "notes": ["The indices and the reflectance, at normal incidence, hold well below the gap and above the vibrations, and the polarisability is by Clausius and Mossotti's relation. A single permittivity is a mean over directions, and the single index and the reflectance follow from the mean electronic permittivity. The principal indices are listed lowest first, and the birefringence is their spread.", "Tensors have x along a and y in the plane of a and b, and a Born tensor is that of the atom at its site's listed position, with a row for each direction of the field. An element's sites are numbered in the structure's order.", "The structure's stability wasn't tested in HSE06.", "The remaining notes are on the crystal's structure and ground state.", "r²SCAN can choose the wrong magnetic order, or give one to a crystal that really has none."], "caution": "Some of these results are doubtful; see the notes after them.", "structure": {"cell": {"a": 7.554, "b": 11.202, "c": 6.528}, "sites": [["Ag", "4c", 0.25, 0.25, 0.25], ["As", "4a", 0, 0, 0], ["F", "4e", 0, 0.25, 0.3576], ["F", "8h", 0, 0.0011, 0.262], ["F", "16j", 0.1646, 0.1112, 0.9983]], "relaxed_in": "r²SCAN", "starting_structure": "a guess, made by putting other elements into another crystal's structure, and relaxing or resizing it with learned potentials"}, "values": {"electronic_permittivity": 2.36, "refractive_index": 1.54, "principal_refractive_indices": [1.388, 1.431, 1.765], "birefringence": 0.377, "reflectance_below_the_gap": 0.045, "electronic_polarisability_Å3_per_formula_unit": 10.3, "electronic_permittivity_tensor": [[3.11, 0, 0], [0, 2.05, 0], [0, 0, 1.93]], "born_charges_e": [{"site": "Ag", "mean": 2.61, "tensor": [[3.9, 0, -0.33], [0, 2.18, 0], [0.18, 0, 1.75]]}, {"site": "As", "mean": 4.02, "tensor": [[4.19, 0, 0], [0, 4.48, 0.11], [0, 0.83, 3.39]]}, {"site": "F1", "mean": -1.29, "tensor": [[-2.97, 0, 0], [0, -0.45, 0], [0, 0, -0.45]]}, {"site": "F2", "mean": -0.78, "tensor": [[-0.64, 0, 0], [0, -0.67, -0.07], [0, -0.1, -1.02]]}, {"site": "F3", "mean": -0.95, "tensor": [[-0.96, -0.48, -0.13], [-0.49, -1.22, -0.22], [-0.18, -0.34, -0.66]]}]}, "ground_state": {"method": "r²SCAN", "program": "dft", "energy_above_hull_meV_per_atom": 0, "magnetic_order": "antiferromagnetic"}, "notes_on_the_results": {"notes": ["Where the gap without exact exchange is narrow or closed, as it is here, HSE06's electronic permittivity can be far off.", "The remaining notes are on the crystal's structure and ground state.", "Without a U, the gap in r²SCAN of a compound with moments on an open d shell can be several times too narrow."]}, "run_times": {"this_property": ["HSE06 single point (18 atoms, 32 k-points, spin-polarised): 32 s on 16 vCPUs (AMD EPYC).", "HSE06 DFPT permittivity and Born charges with their ground state (18 atoms, 32 k-points, further k-points of its own for the field's response, spin-polarised): 8.3 min on 32 vCPUs (Intel Xeon).", "Together these used 4.6 vCPU-hours."]}}